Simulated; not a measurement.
{"formula": "Ca2YPt3", "space_group": "Cmmm", "property": "plasma frequency and Fermi velocity", "method": {"name": "r²SCAN", "program": "The DFT code and BoltzTraP2 26.3.1", "known_error": "In our tests on 28 metals, its plasma frequencies missed the measured ones by 13% in the median and were mostly too high, most of all in the magnets Fe and FeSn, at 1.7 and 2.6 times the measured."}, "notes": ["BoltzTraP2 interpolated the bands from 972 irreducible k-points. The sums over the Fermi surface are at 300 K, without spin–orbit coupling. The plasma frequency is Drude's, unscreened. All electrons are taken to have one mean free path λ, which isn't calculated. Correlations that make electrons heavier are left out."], "values": {"plasma_frequency_eV": 5.3, "rms_fermi_velocity_1e5_m_per_s": 7.89, "resistivity_times_mean_free_path_1e-16_ohm_m2": 14.5, "lowest_plasma_frequency_eV": 5.2, "highest_plasma_frequency_eV": 5.36, "resistivity_times_mean_free_path_along_best_axis_1e-16_ohm_m2": 13.8, "resistivity_times_mean_free_path_along_worst_axis_1e-16_ohm_m2": 15.3}, "structure": {"cell": {"a": 4.905, "b": 14.732, "c": 6.969}, "sites": [["Ca", "2a", 0, 0, 0], ["Ca", "2d", 0, 0, 0.5], ["Ca", "4i", 0, 0.3334, 0], ["Y", "4j", 0, 0.337, 0.5], ["Pt", "4l", 0, 0.5, 0.2547], ["Pt", "8n", 0, 0.1724, 0.2656]], "relaxed_in": "r²SCAN", "starting_structure": "a calculated one from the Alexandria database"}, "ground_state": {"method": "r²SCAN", "program": "dft", "energy_above_hull_meV_per_atom": 24, "magnetic_order": "none"}, "notes_on_the_results": {"notes": ["The plasma frequency is 5.36 eV along c, 5.34 along a and 5.20 along b, with a root mean square of 5.30. On their own k-mesh, these sums have 0.36 states per eV and atom at the Fermi level.", "The resistivity times λ is 13.8 × 10⁻¹⁶ Ω m² along c, 14.5 along a and 15.3 along b, with a harmonic mean of 14.5."]}, "run_times": {"this_property": ["r²SCAN single point with band energies, 7 runs (12 atoms, 200 k-points): from 15 s (bands at 70 k-points) to 45 s (bands at 320 k-points) on 16 vCPUs (AMD EPYC), summing to 3.5 min.", "BoltzTraP2, band interpolation and Boltzmann transport, 4 runs (12 atoms, 6 bands): from 10 s (70 irreducible k-points) to 16 s (972 irreducible k-points) on 4 vCPUs (AMD EPYC), summing to 49 s.", "Together these used 60 vCPU-minutes."]}}